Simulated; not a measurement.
{"formula": "FeCr(PO4)2", "space_group": "R3", "property": "relaxed structure and formation energy", "method": {"name": "r²SCAN+U (U = 2.5 eV on Fe and 1 eV on Cr)", "program": "dft", "known_error": "On oxides and halides with a U in our tests, it missed measured formation enthalpies by 0.03 eV per atom and volumes by 1% on average. Its competing phases and elements may have used any of our builds. Put on one zero, their energies agreed within 0.13 meV per atom in nine of ten, but about one magnetic run in fifty ended in another state."}, "notes": ["A learned potential took the relaxation's first steps, and DFT finished it. No distortion of lower symmetry was looked for, except any that an order of spins or orbitals brings, so the crystal may be unstable against one.", "The hull is built from a list of measured and predicted phases of these elements, in the same method. Most of those were relaxed by a learned potential and then loosely by DFT, which in a few left the potential's cell as it was.", "The energies of the metals with a U, and of O₂, F₂ and Cl₂, each have a shift that is fitted to measured formation enthalpies.", "A label such as Fe1 counts that element's sites, in the structure's order.", "The formation energy is relative to Fe's fitted energy, Cr's fitted energy, black P (measured enthalpies usually start from red P or else from white P, which lies higher) and O₂'s fitted energy.", "In our tests on oxides, the gap in r²SCAN with a U missed measured ones by 0.5 eV on average, and was about as often too wide as too narrow.", "r²SCAN+U can choose the wrong magnetic order, or give one to a crystal that really has none."], "structure": {"cell": {"a": 8.532, "c": 19.987}, "sites": [["Fe", "3a", 0, 0, 0], ["Fe", "3a", 0, 0, 0.2078], ["Fe", "3a", 0, 0, 0.5005], ["Cr", "3a", 0, 0, 0.3537], ["Cr", "3a", 0, 0, 0.7126], ["Cr", "3a", 0, 0, 0.8549], ["P", "9b", 0.0002, 0.7003, 0.1035], ["P", "9b", 0.0365, 0.3692, 0.2712], ["O", "9b", 0.0102, 0.2021, 0.6663], ["O", "9b", 0.0077, 0.1752, 0.283], ["O", "9b", 0.0097, 0.8038, 0.166], ["O", "9b", 0.0064, 0.8332, 0.7822], ["O", "9b", 0.14, 0.4591, 0.2081], ["O", "9b", 0.1397, 0.6802, 0.7081], ["O", "9b", 0.1668, 0.4897, 0.5922], ["O", "9b", 0.1663, 0.6745, 0.0915]], "relaxed_in": "r²SCAN+U (U = 2.5 eV on Fe and 1 eV on Cr)", "before_relaxation": {"source": "a calculated one from the Materials Project", "space_group": "R3", "cell": {"a": 8.606, "c": 20.297}, "sites": [["Fe", "3a", 0, 0, 0], ["Fe", "3a", 0, 0, 0.2066], ["Fe", "3a", 0, 0, 0.5006], ["Cr", "3a", 0, 0, 0.353], ["Cr", "3a", 0, 0, 0.7114], ["Cr", "3a", 0, 0, 0.8547], ["P", "9b", 0.0004, 0.7011, 0.103], ["P", "9b", 0.0368, 0.3694, 0.2707], ["O", "9b", 0.0078, 0.2026, 0.6659], ["O", "9b", 0.009, 0.1757, 0.2814], ["O", "9b", 0.0102, 0.804, 0.1652], ["O", "9b", 0.0098, 0.8344, 0.781], ["O", "9b", 0.1394, 0.4602, 0.2081], ["O", "9b", 0.1394, 0.6791, 0.7079], ["O", "9b", 0.1672, 0.4888, 0.5925], ["O", "9b", 0.1669, 0.676, 0.0917]]}}, "values": {"formation_energy_eV_per_atom": -2.29, "energy_above_hull_meV_per_atom": 44, "band_gap_eV": 2.11, "gap_is_direct": false, "least_direct_gap_eV": 2.19, "density_g_per_cm3": 3.53, "volume_Å3_per_atom": 11.67, "magnetic_order": "ferrimagnetic", "kind_of_order_is_decided_in_this_method": true, "net_moment_μB_per_formula_unit": 0.67, "dimensions_of_bonding": 3, "is_polar": true, "nearest_neighbours_Å": {"P–O": 1.5, "Fe–O": 1.9, "Cr–O": 1.92}, "neighbours": {"Fe1, Fe2 and Fe3": "6 O at 1.90 to 2.10 Å [FeO₆ octahedron, uneven bonds, angles 74 to 103°]", "Cr1 and Cr3": "6 O at 2.03 to 2.05 Å [CrO₆ octahedron, angles 75 to 104°]", "Cr2": "6 O (3 at 1.92 and 3 at 2.01 Å) [CrO₆ octahedron, angles 77 to 99°]", "P1 and P2": "4 O at 1.50 to 1.57 Å", "O1": "1 P at 1.50 Å and 1 Cr at 1.92 Å (P–O–Cr 153°)", "O2, O7 and O8": "1 P at 1.56 to 1.57 Å, 1 Cr at 2.03 to 2.04 Å and 1 Fe at 2.09 to 2.10 Å", "O3, O5 and O6": "1 P at 1.51 Å and 1 Fe at 1.90 to 1.91 Å (P–O–Fe 148 to 150°)", "O4": "1 P at 1.57 Å and 2 Cr at 2.01 and 2.05 Å"}, "shortest_distances_of_other_pairs_Å": {"Cr–Cr": 2.85, "Fe–Cr": 2.9}, "lowest_mixture_of_other_formulas": [{"formula": "CrPO4", "space_group": "Imma", "share_of_atoms": 0.5, "formation_energy_eV_per_atom": -2.47, "structure_is_from": "the Materials Project"}, {"formula": "FePO4", "space_group": "P-1", "share_of_atoms": 0.5, "formation_energy_eV_per_atom": -2.197, "structure_is_from": "the Materials Project"}], "energy_above_that_mixture_meV_per_atom": 44}, "notes_on_the_results": {"notes": ["Through its 6 O, each Fe shares a face with 1 Cr, and corners with 6 P. Through its 6 O, Cr1 shares faces with 2 Fe, and corners with 6 P. Through its 6 O, Cr2 shares a face with 1 Cr, and corners with 6 P. Through its 6 O, Cr3 shares faces with 1 Fe and 1 Cr, and corners with 6 P. Through its 4 O, each P shares corners with 3 Fe and 3 Cr.", "The FePO₄ in the mixture lies 17 meV per atom below a measured form, which is in space group P3_121 (COD 1518115).", "No other structure of this formula was found to lie lower.", "Occupations of the d shells' natural orbitals, out of 1 for each spin, with U = 1 eV on Cr and 2.5 eV on Fe: Fe1, majority 1.00, 0.99 × 4 and minority 0.22 × 2, 0.11 × 2, 0.08; Fe2, majority 1.00, 0.99 × 4 and minority 0.21 × 2, 0.11 × 2, 0.08; Fe3, majority 1.00, 0.99 × 4 and minority 0.21 × 2, 0.11 × 2, 0.08; Cr1, majority 0.98, 0.97 × 2, 0.28 × 2 and minority 0.21 × 2, 0.08 × 2, 0.06. Other sites are left out.", "The band gap runs from the top of the valence bands at a point near k = (0.27, 0.33, 0.93) in the minority spin to the bottom of the conduction bands at the zone-boundary point k = (0, 0.5, 1) in the other. At their nearest, the two edges' k-points lie 0.20 Å⁻¹ apart. The least direct gap within one spin lies at the zone-boundary point k = (0, 0.5, 1). Here k is in the reciprocal axes of the conventional cell."]}, "run_times": {"relaxation_and_ground_state": ["The learned potential PET-OMat, first guess at the structure, which DFT may not use (36 atoms): 9 s on 4 vCPUs (Intel Xeon).", "r²SCAN+U single point, 55 runs (spin-polarised): from 7 s (36 atoms, 3×3×3 k-mesh, light settings) to 5.2 min (72 atoms, 64 k-points) on 16 vCPUs, summing to 26 min.", "r²SCAN+U relaxation, 4 runs (spin-polarised): from 33 s (36 atoms, 3×3×3 k-mesh, 6 steps) to 58 s (72 atoms, 12 k-points, 5 steps) on 16 vCPUs, summing to 3.0 min.", "r²SCAN+U single point (36 atoms, 3×3×3 k-mesh, light settings): 1.8 min on 4 vCPUs (Intel Xeon).", "r²SCAN+U single point with band energies, 2 runs (36 atoms, 128 k-points, spin-polarised): 40 s (bands at 44 k-points) and 2.1 min (bands at 59 k-points) on 16 vCPUs.", "Together these used 8.6 vCPU-hours."]}}